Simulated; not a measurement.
{"formula": "BaZn2", "space_group": "C2/c", "property": "core-level shift in X-ray photoemission", "of": {"line": "Ba 3d", "reference": "barium, in space group 229"}, "method": {"name": "r²SCAN without spin–orbit coupling, with a core electron lifted to the Fermi level on one atom in a supercell of 36 atoms, and the valence electrons relaxed (ΔSCF). Our own script subtracts the reference crystal's result", "program": "VASP 6.6.1", "known_error": "In our tests on 43 lines of metals it missed the measured shifts by 0.3 eV on average, and Pd's and Pt's in intermetallics were about 0.6 too high."}, "notes": ["A positive shift is a higher binding energy than the reference's. The initial-state part is from the level's depth in the ground state, and the screening part is positive where the hole is screened less well than in the reference. Satellites, vibrations and surfaces are left out.", "The level's depth is from the crystal's own cell, and the screening part from two runs of the supercell with the same settings, with the hole and without. There the hole's atom is a species of its own, and the others may have softer PAW files.", "The reference was calculated at its measured structure."], "values": {"binding_energy_from_the_fermi_level_eV": 779.67, "binding_energy_shift_eV": -0.83, "initial_state_part_eV": -0.95, "screening_part_eV": 0.12, "counted_from": "the Fermi level", "reference_counted_from": "the Fermi level"}, "structure": {"cell": {"a": 9.519, "b": 7.549, "c": 5.049, "beta": 121.59}, "sites": [["Ba", "4e", 0, 0.1859, 0.25], ["Zn", "8f", 0.1665, 0.4046, 0.9159]], "relaxed_in": "r²SCAN", "starting_structure": "a calculated one from the Materials Project"}, "ground_state": {"method": "r²SCAN", "program": "our DFT code", "energy_above_hull_meV_per_atom": 25, "magnetic_order": "none"}, "notes_on_the_results": {"notes": ["The remaining notes are on the crystal's structure and ground state.", "The crystal's structure is within 0.1 Å of space group Imma."]}, "run_times": {"this_property": ["VASP, r²SCAN ground state with its core levels, 2 runs: 29 s (1 atom, 15×15×15 k-mesh) and 1.8 min (6 atoms, 594 k-points) on 16 vCPUs.", "VASP, r²SCAN ΔSCF core-level binding energy from a ground state and a core-hole run, 2 runs: 5.8 min (27 atoms, 3×3×3 k-mesh) and 21 min (36 atoms, 36 k-points) on 16 vCPUs (AMD EPYC).", "Together these used 7.8 vCPU-hours.", "Its runs, timed or not, include those on its reference."]}}